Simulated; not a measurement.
{"formula": "Ba6Au2AsI3", "space_group": "C2/m", "property": "electric field gradients and quadrupole couplings", "method": {"name": "r²SCAN+rVV10", "program": "dft", "known_error": "These runs use the DFT code's usual PAW data, as the ground state did."}, "notes": ["The gradients are for atoms at rest. Vzz is the tensor's principal value of largest size. A coupling is the size of eQVzz/h, for the isotope's tabulated quadrupole moment Q (Stone, IAEA, INDC(NDS)-0833, 2021). A site's number counts its element's sites in the structure's order.", "Spin–orbit coupling is left out, which can move the gradients at and beside Au and I. In our tests it moved some heavy elements' by next to nothing, and Bi's in Bi₂Se₃ by over half.", "The gradients are those of the magnetic state, whose order, uneven filling of the orbitals or slight distortion can give a site a gradient or an asymmetry that the structure's symmetry forbids. Where it makes a site's atoms differ, the largest is given. An NQR line leaves out the hyperfine field of that order, which would split it.", "The remaining notes are on the crystal's structure and ground state.", "With spin–orbit coupling a gap in r²SCAN+rVV10 is usually too narrow, so it needn't be nearer the real one than the gap without.", "r²SCAN+rVV10 can choose the wrong magnetic order, or give one to a crystal that really has none."], "caution": "Some of these results are doubtful; see the notes after them.", "structure": {"cell": {"a": 8.156, "b": 14.363, "c": 8.824, "beta": 107.19}, "sites": [["Ba", "4i", 0.2528, 0, 0.7837], ["Ba", "8j", 0.2401, 0.163, 0.2069], ["Au", "4g", 0, 0.3345, 0], ["As", "2a", 0, 0, 0], ["I", "2d", 0, 0.5, 0.5], ["I", "4h", 0, 0.1678, 0.5]], "relaxed_in": "r²SCAN+rVV10", "starting_structure": "a calculated one from the Alexandria database"}, "values": {"sites": {"Ba1": {"Vzz_1e21_V_per_m2": 3.95, "asymmetry": 0.93, "isotope": "137Ba", "quadrupole_coupling_size_MHz": 22.5, "highest_NQR_line_MHz": 12.8}, "Ba2": {"Vzz_1e21_V_per_m2": -4.79, "asymmetry": 1.0, "isotope": "137Ba", "quadrupole_coupling_size_MHz": 27.3, "highest_NQR_line_MHz": 15.8}, "Au": {"Vzz_1e21_V_per_m2": 28.2, "asymmetry": 0.18, "Vzz_axis": "towards a neighbouring Ba", "isotope": "197Au", "quadrupole_coupling_size_MHz": 373, "highest_NQR_line_MHz": 187}, "As": {"Vzz_1e21_V_per_m2": 3.16, "asymmetry": 0.8, "isotope": "75As", "quadrupole_coupling_size_MHz": 23.8, "highest_NQR_line_MHz": 13.1}, "I1": {"Vzz_1e21_V_per_m2": -2.36, "asymmetry": 0.91, "isotope": "127I", "quadrupole_coupling_size_MHz": 39.3, "highest_NQR_line_MHz": 10.5}, "I2": {"Vzz_1e21_V_per_m2": -1.63, "asymmetry": 0.89, "isotope": "127I", "quadrupole_coupling_size_MHz": 27.1, "highest_NQR_line_MHz": 7.3}}}, "ground_state": {"method": "r²SCAN+rVV10", "program": "dft", "energy_above_hull_meV_per_atom": 43, "magnetic_order": "antiferromagnetic"}, "notes_on_the_results": {"notes": ["The gradient at Au is less sure than the known error says. Those of linear gold(I) were 11 to 38% too small, and those of square-planar gold(III) up to 1.9 mm/s off, most of all where the measured one is near zero.", "Where the asymmetry is near 1, Vzz's sign and axis say little.", "The remaining notes are on the crystal's structure and ground state.", "In r²SCAN+rVV10, a gap as narrow as this crystal's is often half the real one, or less."]}, "run_times": {"this_property": ["r²SCAN+rVV10 single point with electric field gradients (24 atoms, 96 k-points, spin-polarised): 87 s on 16 vCPUs (Intel Xeon)."]}}